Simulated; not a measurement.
{"film": "amorphous In–Ga oxide (In:Ga = 3:1)", "defect": "an oxygen vacancy", "method": "Plane-wave PAW DFT in VASP 6.6.1, with the potentials In_d, Ga_d_GW, Zn, O and H, at 450 eV, in a periodic amorphous cell of about 72 metal atoms, made self-consistent at the one k-point (¼, ¼, ¼). Each run begins with a rough one in PBEsol, which in a charged cell gives a BRMIX warning, as it starts from neutral atoms. Every run is a single point at a structure that r²SCAN relaxed in our DFT code, in a cell that a learned potential had quenched. A defect's structure is a minimum from a search about one site. It needn't be the lowest there, nor its charge the stable one. The cell has one defect for about 100 O, and a uniform background cancels any charge. Its O are matched to the perfect film's by the least movement, which also names any vacant site, and a distance from the defect is from the nearest of that site and its H. The O K edge is the absorption of X-rays by one O's 1s electron, in the dipole approximation, as the mean of three polarisations. The cell is made self-consistent, without spin, with a whole 1s electron or half of one taken from that O and from the cell, in the meta-GGA r²SCAN or LAK. With that density held, the empty levels are found at four special k-points. A line's energy is its level, plus the cost in total energy of the whole hole in the same functional, plus one constant for each method, which puts crystalline ZnO's highest peak at 537.6 eV, the median of seven published spectra, which span 1.1 eV. Lines are Gaussians, 1 eV wide at half height, and there are no vibrations or excitations of a second electron. Everything is for 528 to 548 eV. The edge is where the cross-section first reaches 0.25 Mb, the mean energy is weighted by it, and a peak is a maximum that stands out by 3% of the highest. An initial-state shift is the depth of r²SCAN's 1s level with no hole, less the mean in the perfect cell. For that, the levels of the half of the atoms that lie furthest from the defect are aligned with the perfect cell's. The O is the hydroxyl's, or at a vacancy the one within 4 Å whose level the vacancy changes most, up or down. It's compared with the O at the same site of the perfect film. A film's spectrum would be the mean over all its O. In, Ga and Zn count as bonded to O within 2.65, 2.35 and 2.5 Å, and to H within 2.45, 2.2 and 2.25, and H to O within 1.3.", "film's_making": "The film is modelled by 8 cubic, periodic and stoichiometric cells of 180 atoms, with no surface and no hydrogen of their own. A learned potential cooled each from a melt, at 10 K/ps from 1,900 to 700 K, at no pressure. r²SCAN relaxed the cells to zero pressure, though a cube keeps a shear stress of about 1 GPa, and aged them: it put a vacancy (neutral, and +2) or a proton at each O, or a hydride beside each metal atom, relaxed, undid that and relaxed again, and kept any form that was over 0.04 eV lower with no O–O or metal–metal bond. A wider search can still find lower ones. A sputtered or ALD film isn't made so, and its structure may differ.", "known_errors": "At three sites in r²SCAN with a whole hole, a 3×3×3 mesh in place of the four k-points changed the cross-section by 1% on average, and moved the edge and peaks by at most 0.1 eV, though a faint peak can come or go. No larger cell was tried, and no second code has repeated a spectrum.", "lab_check": "Six measured peaks of crystalline β-Ga₂O₃, In₂O₃ and Mg(OH)₂ were compared with our nearest ones. On the scale that we had fixed beforehand, from the highest peaks of ZnO and MgO, r²SCAN's with a whole hole were 1.0 eV off on average, or 30% of the peaks' spacing, which misses our bar of 15%. That matched different peaks of MgO, so after seeing the spectra we set the scale here on ZnO alone. On it the miss is 0.5 eV (15%) with a whole hole in either functional, which is no fresh test. Half a hole does as well on the oxides, but gives no separate first peak in the hydroxide. The heights weren't checked, and we found no measured spectrum of a film like these or of a defect.", "series": "O K edges: oxygen vacancies in amorphous In–Ga oxide (In:Ga = 3:1)", "cell": {"name": "cell 8, site 112", "atoms_with_no_defect": "In54 Ga18 O108", "side_Å": 13.25, "film's_density_g/cm³": 6.51}, "charge": "0", "metals_about_the_vacant_site_in_the_perfect_film": "In3Ga", "atoms_within_4_Å_of_the_defect_or_described_below,_by_their_numbers_in_this_cell,_xyz_in_Å": "the vacant site: 0.00 0.00 0.00; In 4: 0.80 0.90 -1.13; In 48: 0.34 -1.93 -0.18; Ga 65: -2.34 -0.15 0.65; O 136: -1.46 -1.84 1.15; In 30: -0.05 1.89 1.87; O 86: -0.25 2.67 -0.11; O 84: -1.58 0.51 2.30; O 154: -0.74 1.07 -2.77; O 129: -2.66 1.54 -0.11; O 168: -0.38 -2.31 -2.06; O 110: 2.02 1.73 1.79; O 96: 2.25 -2.30 0.58; O 104: -3.04 -1.13 -0.83; In 39: -0.82 -1.35 3.24; O 157: 2.37 2.49 -1.09; O 116: 2.32 0.20 -2.75; In 52: -1.11 -0.86 -3.39; O 89: 1.24 -1.08 3.40; O 95: 3.78 0.14 -0.02", "about_this_form": ["In r²SCAN this form's highest filled level lies 0.3 to 0.7 eV under the conduction edge. "], "O": "atom 136", "is": "the most changed O within 4 Å", "neighbours_(and_how_many_O_each_metal_has)": "Ga at 1.97 Å (5 O), In at 2.24 Å (4 O), In at 2.24 Å (6 O), In at 2.28 Å (5 O)", "from_the_defect_Å": 2.61, "in_the_perfect_film": "Ga at 2.10 Å (5 O), In at 2.20 Å (5 O), In at 2.21 Å (5 O), In at 2.21 Å (6 O)", "moved_from_there_Å": 0.16, "initial-state_shift_in_r²SCAN_eV": 0.51, "of_which_the_change_from_the_perfect_film_eV": 0.35, "absorption_in_the_perfect_film": {"cross-section_in_Mb_at_every_0.5_eV_from_528_eV": {"r²SCAN, whole hole": "0.00 0.00 0.00 0.00 0.00 0.01 0.03 0.09 0.23 0.49 0.86 1.26 1.32 1.02 0.76 0.68 0.72 0.76 0.67 0.55 0.60 0.68 0.71 0.72 0.63 0.48 0.37 0.32 0.31 0.30 0.29 0.28 0.28 0.30 0.30 0.31 0.33 0.35 0.38 0.43 0.47", "r²SCAN, half a hole": "0.00 0.00 0.00 0.00 0.01 0.03 0.07 0.15 0.27 0.45 0.79 1.20 1.31 1.13 0.91 0.79 0.91 1.00 0.84 0.74 0.77 0.81 0.89 0.93 0.81 0.61 0.47 0.42 0.41 0.40 0.37 0.35 0.34 0.34 0.34 0.35 0.35 0.38 0.43 0.47 0.51", "LAK, whole hole": "0.00 0.00 0.00 0.00 0.00 0.01 0.03 0.10 0.24 0.49 0.85 1.22 1.28 1.02 0.79 0.71 0.71 0.71 0.60 0.50 0.55 0.63 0.66 0.68 0.61 0.48 0.37 0.31 0.30 0.29 0.29 0.29 0.29 0.30 0.30 0.30 0.33 0.35 0.39 0.43 0.47"}, "peaks_in_eV_(and_Mb)": {"r²SCAN, whole hole": "533.8 (1.35), 536.4 (0.76), 539.4 (0.72)", "r²SCAN, half a hole": "533.9 (1.33), 536.4 (1.00), 539.4 (0.93)", "LAK, whole hole": "533.8 (1.31), 539.4 (0.68)"}, "edge_eV": {"r²SCAN, whole hole": 532.04, "r²SCAN, half a hole": 531.93, "LAK, whole hole": 532.03}, "mean_energy_eV": {"r²SCAN, whole hole": 538.26, "r²SCAN, half a hole": 538.4, "LAK, whole hole": 538.29}}, "absorption_with_the_defect": {"cross-section_in_Mb_at_every_0.5_eV_from_528_eV": {"r²SCAN, whole hole": "0.00 0.00 0.00 0.00 0.00 0.02 0.05 0.12 0.34 0.71 1.09 1.28 1.18 0.95 0.77 0.67 0.58 0.58 0.60 0.53 0.53 0.56 0.52 0.49 0.51 0.49 0.41 0.35 0.36 0.37 0.35 0.31 0.31 0.35 0.37 0.36 0.36 0.39 0.42 0.46 0.49", "r²SCAN, half a hole": "0.00 0.00 0.00 0.00 0.02 0.05 0.09 0.22 0.45 0.69 1.01 1.34 1.30 1.05 0.96 0.86 0.79 0.82 0.74 0.68 0.70 0.65 0.61 0.64 0.66 0.56 0.44 0.41 0.44 0.45 0.40 0.36 0.38 0.42 0.41 0.40 0.42 0.44 0.49 0.51 0.53", "LAK, whole hole": "0.00 0.00 0.00 0.00 0.00 0.02 0.05 0.13 0.35 0.72 1.08 1.26 1.15 0.92 0.75 0.65 0.56 0.55 0.57 0.50 0.50 0.53 0.49 0.46 0.48 0.47 0.40 0.34 0.34 0.35 0.34 0.31 0.31 0.35 0.37 0.35 0.36 0.39 0.42 0.47 0.50"}, "peaks_in_eV_(and_Mb)": {"r²SCAN, whole hole": "533.6 (1.28), 538.4 (0.56)", "r²SCAN, half a hole": "533.7 (1.38), 539.8 (0.66), 542.3 (0.46)", "LAK, whole hole": "533.5 (1.26), 538.4 (0.53)"}, "edge_eV": {"r²SCAN, whole hole": 531.84, "r²SCAN, half a hole": 531.57, "LAK, whole hole": 531.83}, "mean_energy_eV": {"r²SCAN, whole hole": 538.33, "r²SCAN, half a hole": 538.33, "LAK, whole hole": 538.34}}, "change_from_the_perfect_film_eV": {"edge": {"r²SCAN, whole hole": -0.19, "r²SCAN, half a hole": -0.36, "LAK, whole hole": -0.2}, "mean energy": {"r²SCAN, whole hole": 0.07, "r²SCAN, half a hole": -0.07, "LAK, whole hole": 0.05}}, "run_times": ["r²SCAN ground state, with core levels and field gradients, in VASP, 2 runs (179 to 180 atoms): 476 to 496 s each on 16 vCPUs (AMD EPYC).", "r²SCAN single point with a core hole, and its absorption at that density, in VASP, 2 runs (179 to 180 atoms): 2,242 to 2,424 s each on 16 vCPUs (Intel Xeon).", "r²SCAN single point with half a core hole, and its absorption at that density, in VASP, 2 runs (179 to 180 atoms): 2,213 to 2,688 s each on 16 vCPUs (Intel Xeon).", "LAK single point with a core hole, and its absorption at that density, in VASP, 2 runs (179 to 180 atoms): 2,704 to 3,047 s each on 16 vCPUs (AMD EPYC, Intel Xeon).", "LAK ground state, with core levels and field gradients, in VASP, 2 runs (179 to 180 atoms): 901 to 941 s each on 16 vCPUs (AMD EPYC)."]}